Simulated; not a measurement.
{"formula": "RhPt2Zn", "space_group": "P4/mmm", "property": "optical response and colour of a metal", "method": {"name": "r²SCAN", "program": "dft", "known_error": "In our tests on 21 metals, its reflectance near 633 nm missed the measured one by 4 percentage points in the median, but by 19 to 28 in copper, TiN and AuAl₂, and in an earlier test by 38 in VN."}, "notes": ["The spectrum is that of independent particles, without local fields or spin–orbit coupling. The free electrons' damping isn't calculated, but taken as 0.1 eV. The transitions between bands are smeared by 0.1 eV, and their lifetimes, which would smooth peaks and dips, are left out.", "A reflectance is a flat surface's at normal incidence, and the colour is that of its mirror reflection in daylight. They and ε are means over polarisations. The film is free-standing and has that mean ε, and the sunlight is AM1.5G. The sphere is far smaller than the wavelength, and a value for a range is a mean over photon energy.", "The lowest plasmon is taken as the first energy at which ε₁ rises through zero with an ε₂ under 2, or under 5 if that zero is sharp."], "structure": {"cell": {"a": 3.83, "c": 3.928}, "sites": [["Rh", "1a", 0, 0, 0], ["Pt", "2e", 0, 0.5, 0.5], ["Zn", "1c", 0.5, 0.5, 0]], "relaxed_in": "r²SCAN", "starting_structure": "a calculated one from the Alexandria database"}, "values": {"unscreened_plasma_energy_of_free_electrons_eV": 6.46, "least_unscreened_plasma_energy_over_polarisations_eV": 6.12, "polarisation_of_plasmon_and_onset": "none, as they are those of the mean ε", "lowest_plasmon_eV": null, "interband_onset_eV": null, "reflectance_percent": {"450 nm": 62, "550 nm": 70, "633 nm": 75, "650 nm": 76}, "permittivity_at_633_nm": {"ε1": -19, "ε2": 19}, "interband_ε2": {"0.5 eV": 78, "0.75 eV": 49, "1 eV": 54, "1.25 eV": 52, "1.5 eV": 38, "2 eV": 18, "3 eV": 11, "5 eV": 5.3}, "plasmonic_quality_−ε1/ε2_at_633_nm": 0.98, "colour_CIELAB": {"L*": 87, "a*": -1, "b*": 7, "C*": 7}, "sunlight_absorbed_by_an_opaque_piece_percent": 27, "daylight_through_a_10_nm_film_percent": 21, "width_of_hyperbolic_range_eV": 0.0, "absorption_of_a_small_sphere_in_water_um2_per_um3": {"400 to 700 nm": 16, "700 to 1350 nm": 2.6}, "mean_interband_ε2_from_800_to_2500_nm": 51}, "ground_state": {"method": "r²SCAN", "program": "dft", "energy_above_hull_meV_per_atom": 37, "magnetic_order": "none"}, "notes_on_the_results": {"notes": ["The free electrons' plasma energy is 6.46 eV (6.6 across c and 6.1 along c). The mean ε₁ first rises through zero at 6.88 eV, but with an ε₂ of 4.0 that is too damped to count as a plasmon. With such a loss a zero counts only if its width is under a fifth of its energy, and this one's width is 3.23 eV. The mean ε has no plasmon up to 24 eV.", "The mean ε₂ of the transitions between bands is already over 1 at 0.3 eV, the lowest energy that is looked at, so no onset is given.", "At 633 nm, depending on the polarisation, it reflects 76% across c and 72% along c, a contrast of 3 points by the unrounded values.", "The absorption of a small sphere of it in water has no strong, clear peak between 0.5 and 5 eV, but rises to 92 μm² per μm³ by 5 eV. The sphere's plasmon needs ε₁ near −3.5 and a small ε₂.", "From 7.66 eV to 8 eV, the highest that is looked at, ε₁ is negative for one polarisation and positive for another, and that is the widest of several such stretches. But to count as hyperbolic it has to be larger in size than ε₂ in both, and no such range is 0.05 eV wide. Within that stretch it comes nearest at 7.82 eV, where ε is 0.29 + 4.2i across c and −0.34 + 5.0i along c.", "The remaining notes are on the crystal's structure and ground state.", "The crystal lies 37 meV per atom above another structure of this formula, one from Alexandria in space group Cmmm."]}, "run_times": {"this_property": ["r²SCAN single point with independent-particle optics (4 atoms, 1,008 k-points, 252-point k-mesh for the optics, 68 bands, k·p interpolation between the k-points): 46 s on 4 vCPUs (AMD EPYC)."]}}